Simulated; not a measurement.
{"formula": "Mn3Ni20P6", "space_group": "Fm-3m", "property": "shifts of the vibrations at Γ with pressure", "method": {"name": "harmonic modes at Γ, from force constants by displacements in r²SCAN, in cells with 2% less and more volume, with the shape and atoms relaxed, in the same magnetic order", "program": "The DFT code, with our own scripts for the modes and their slopes", "known_error": "In our only test on a metal, Sb, the slope was nearly twice the measured one, while in 14 insulators without moments, half of 62 measured slopes, all under 10 cm⁻¹ per GPa, were met within 0.4."}, "notes": ["A Grüneisen parameter is −d ln ν/d ln V, and a slope is that times the frequency over the bulk modulus, both at zero pressure and 0 K.", "In our tests, two codes' Grüneisen parameters differed by up to 0.15 for lines above 170 cm⁻¹, and mostly by up to 0.4 for those from 90 to 150, and none under 90 was compared. For a line near 90 cm⁻¹ that pressure softens fast, they were −5.9 and −4.4.", "In our tests on 20 non-magnetic metals in r²SCAN, 1.5 times the k-points along each axis changed the highest line's Grüneisen parameter by 3% or less in 18, and by 10 and 14% in the other two.", "The k-points can move a metal's low modes far: in our tests a denser mesh raised one by half in one metal, and made a large imaginary one real in another.", "The remaining notes are on the crystal's structure and ground state.", "r²SCAN can give a metal moments that are too large, or that the real one lacks, and can choose the wrong order."], "caution": "Some of these results are doubtful; see the notes after them.", "structure": {"cell": {"a": 10.956}, "sites": [["Mn", "4a", 0, 0, 0], ["Mn", "8c", 0.25, 0.25, 0.25], ["Ni", "32f", 0.3828, 0.3828, 0.3828], ["Ni", "48h", 0, 0.1745, 0.1745], ["P", "24e", 0.2644, 0, 0]], "relaxed_in": "r²SCAN", "starting_structure": "a calculated one from the Materials Project"}, "values": {"highest_mode_slope_cm-1_per_GPa": 3.8, "highest_mode_gruneisen_parameter": 1.63, "least_gruneisen_parameter_of_modes_from_50_cm-1": 1.0, "modes": [{"frequency_cm-1": 82, "symmetry": "T1g", "allowed_in": "neither Raman nor infrared", "gruneisen_parameter": 1.0, "slope_cm-1_per_GPa": 0.4, "kinetic_energy_and_motion": "Ni 98%"}, {"frequency_cm-1": 84, "symmetry": "Eu", "allowed_in": "neither Raman nor infrared", "gruneisen_parameter": 2.1, "slope_cm-1_per_GPa": 0.9, "kinetic_energy_and_motion": "Ni 100%"}, {"frequency_cm-1": 104, "symmetry": "T1u", "allowed_in": "infrared", "gruneisen_parameter": 3.0, "slope_cm-1_per_GPa": 1.6, "kinetic_energy_and_motion": "Ni 87%"}, {"frequency_cm-1": 109, "symmetry": "T2g", "allowed_in": "Raman", "gruneisen_parameter": 2.7, "slope_cm-1_per_GPa": 1.5, "kinetic_energy_and_motion": "Ni 82%, Mn 18%"}, {"frequency_cm-1": 111, "symmetry": "A2u", "allowed_in": "neither Raman nor infrared", "gruneisen_parameter": 4.4, "slope_cm-1_per_GPa": 2.5, "kinetic_energy_and_motion": "Ni 100%"}, {"frequency_cm-1": 119, "symmetry": "T2g", "allowed_in": "Raman", "gruneisen_parameter": 1.6, "slope_cm-1_per_GPa": 1.0, "kinetic_energy_and_motion": "Ni 59%, Mn 40%"}, {"frequency_cm-1": 125, "symmetry": "T1g", "allowed_in": "neither Raman nor infrared", "gruneisen_parameter": 1.7, "slope_cm-1_per_GPa": 1.1, "kinetic_energy_and_motion": "Ni 75%, P 25%"}, {"frequency_cm-1": 131, "symmetry": "T1u", "allowed_in": "infrared", "gruneisen_parameter": 1.7, "slope_cm-1_per_GPa": 1.1, "kinetic_energy_and_motion": "Ni 52%, Mn 47%"}, {"frequency_cm-1": 135, "symmetry": "T2u", "allowed_in": "neither Raman nor infrared", "gruneisen_parameter": 1.4, "slope_cm-1_per_GPa": 0.9, "kinetic_energy_and_motion": "Ni 92%"}, {"frequency_cm-1": 143, "symmetry": "T1u", "allowed_in": "infrared", "gruneisen_parameter": 1.2, "slope_cm-1_per_GPa": 0.9, "kinetic_energy_and_motion": "Mn 45%, Ni 40%"}, {"frequency_cm-1": 152, "symmetry": "Eg", "allowed_in": "Raman", "gruneisen_parameter": 1.2, "slope_cm-1_per_GPa": 0.9, "kinetic_energy_and_motion": "Ni 67%, P 33%"}, {"frequency_cm-1": 170, "symmetry": "A2u", "allowed_in": "neither Raman nor infrared", "gruneisen_parameter": 1.81, "slope_cm-1_per_GPa": 1.5, "kinetic_energy_and_motion": "Ni 100%"}, {"frequency_cm-1": 186, "symmetry": "Eu", "allowed_in": "neither Raman nor infrared", "gruneisen_parameter": 2.66, "slope_cm-1_per_GPa": 2.5, "kinetic_energy_and_motion": "Ni 100%"}, {"frequency_cm-1": 190, "symmetry": "T1u", "allowed_in": "infrared", "gruneisen_parameter": 2.13, "slope_cm-1_per_GPa": 2.0, "kinetic_energy_and_motion": "Mn 58%, Ni 38%"}, {"frequency_cm-1": 200, "symmetry": "T1g", "allowed_in": "neither Raman nor infrared", "gruneisen_parameter": 2.36, "slope_cm-1_per_GPa": 2.4, "kinetic_energy_and_motion": "Ni 98%"}, {"frequency_cm-1": 202, "symmetry": "T2g", "allowed_in": "Raman", "gruneisen_parameter": 2.32, "slope_cm-1_per_GPa": 2.4, "kinetic_energy_and_motion": "Ni 66%, Mn 34%"}, {"frequency_cm-1": 206, "symmetry": "A1g", "allowed_in": "Raman", "gruneisen_parameter": 1.19, "slope_cm-1_per_GPa": 1.2, "kinetic_energy_and_motion": "Ni 94%"}, {"frequency_cm-1": 209, "symmetry": "T2u", "allowed_in": "neither Raman nor infrared", "gruneisen_parameter": 2.24, "slope_cm-1_per_GPa": 2.4, "kinetic_energy_and_motion": "Ni 88%"}, {"frequency_cm-1": 219, "symmetry": "T1u", "allowed_in": "infrared", "gruneisen_parameter": 2.19, "slope_cm-1_per_GPa": 2.4, "kinetic_energy_and_motion": "Ni 70%, Mn 27%"}, {"frequency_cm-1": 231, "symmetry": "T2g", "allowed_in": "Raman", "gruneisen_parameter": 1.77, "slope_cm-1_per_GPa": 2.1, "kinetic_energy_and_motion": "Ni 88%"}, {"frequency_cm-1": 231, "symmetry": "T2u", "allowed_in": "neither Raman nor infrared", "gruneisen_parameter": 1.74, "slope_cm-1_per_GPa": 2.0, "kinetic_energy_and_motion": "Ni 97%"}, {"frequency_cm-1": 231, "symmetry": "A2g", "allowed_in": "neither Raman nor infrared", "gruneisen_parameter": 2.43, "slope_cm-1_per_GPa": 2.8, "kinetic_energy_and_motion": "Ni 100%"}, {"frequency_cm-1": 257, "symmetry": "T1u", "allowed_in": "infrared", "gruneisen_parameter": 2.08, "slope_cm-1_per_GPa": 2.7, "kinetic_energy_and_motion": "Ni 95%"}, {"frequency_cm-1": 259, "symmetry": "Eg", "allowed_in": "Raman", "gruneisen_parameter": 1.93, "slope_cm-1_per_GPa": 2.5, "kinetic_energy_and_motion": "Ni 97%"}, {"frequency_cm-1": 263, "symmetry": "T2g", "allowed_in": "Raman", "gruneisen_parameter": 2.19, "slope_cm-1_per_GPa": 2.9, "kinetic_energy_and_motion": "Ni 98%"}, {"frequency_cm-1": 272, "symmetry": "A1g", "allowed_in": "Raman", "gruneisen_parameter": 2.01, "slope_cm-1_per_GPa": 2.8, "kinetic_energy_and_motion": "Ni 94%"}, {"frequency_cm-1": 283, "symmetry": "Eg", "allowed_in": "Raman", "gruneisen_parameter": 2.0, "slope_cm-1_per_GPa": 2.8, "kinetic_energy_and_motion": "Ni 100%"}, {"frequency_cm-1": 379, "symmetry": "Eg", "allowed_in": "Raman", "gruneisen_parameter": 1.88, "slope_cm-1_per_GPa": 3.6, "kinetic_energy_and_motion": "P 64%, Ni 36%; stretches Ni–P"}, {"frequency_cm-1": 383, "symmetry": "T1u", "allowed_in": "infrared", "gruneisen_parameter": 1.76, "slope_cm-1_per_GPa": 3.4, "kinetic_energy_and_motion": "P 74%, Ni 26%; stretches Ni–P"}, {"frequency_cm-1": 399, "symmetry": "A1g", "allowed_in": "Raman", "gruneisen_parameter": 1.58, "slope_cm-1_per_GPa": 3.2, "kinetic_energy_and_motion": "P 88%; stretches Ni–P"}, {"frequency_cm-1": 446, "symmetry": "T1g", "allowed_in": "neither Raman nor infrared", "gruneisen_parameter": 1.96, "slope_cm-1_per_GPa": 4.4, "kinetic_energy_and_motion": "P 71%, Ni 29%; stretches Ni–P"}, {"frequency_cm-1": 449, "symmetry": "T2u", "allowed_in": "neither Raman nor infrared", "gruneisen_parameter": 1.88, "slope_cm-1_per_GPa": 4.2, "kinetic_energy_and_motion": "P 78%, Ni 22%; stretches Ni–P"}, {"frequency_cm-1": 454, "symmetry": "T1u", "allowed_in": "infrared", "gruneisen_parameter": 1.76, "slope_cm-1_per_GPa": 4.0, "kinetic_energy_and_motion": "P 84%, Ni 16%; stretches Ni–P"}, {"frequency_cm-1": 465, "symmetry": "T2g", "allowed_in": "Raman", "gruneisen_parameter": 1.63, "slope_cm-1_per_GPa": 3.8, "kinetic_energy_and_motion": "P 94%; stretches Ni–P"}], "bulk_modulus_GPa": 199}, "ground_state": {"method": "r²SCAN", "program": "dft", "energy_above_hull_meV_per_atom": 0, "magnetic_order": "ferromagnetic"}, "notes_on_the_results": {"notes": ["If it's really a metal, free electrons largely hide the infrared lines.", "A separate calculation of its harmonic spectrum, by frozen waves, found no imaginary mode at its own wavevectors."]}, "run_times": {"this_property": ["r²SCAN relaxation in a fixed cell, 3 runs (29 atoms, 7×7×7 k-mesh, spin-polarised): from 25 s (1 step) to 60 s (3 steps) on 16 vCPUs (AMD EPYC), summing to 2.2 min.", "r²SCAN finite-difference Γ-point phonons with their ground state, 3 runs (29 atoms, 7×7×7 k-mesh, spin-polarised): 29 to 60 min each on 16 vCPUs, summing to 2.2 h.", "Together these used 37 vCPU-hours."]}}